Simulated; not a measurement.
{"formula": "BaSi4O9", "space_group": "P321", "property": "Seebeck coefficient against doping and temperature", "of": {"carriers": "electrons"}, "method": {"name": "Boltzmann equation at a constant relaxation time, on r²SCAN's bands with spin–orbit coupling", "program": "The DFT code and BoltzTraP2 26.3.1", "known_error": "In our only tests with gaps over 1 eV in r²SCAN, on three oxides and TiCoSb, whose gaps reach 2.2 eV, it fell short of all 14 measured coefficients, typically by a third. Our checks add no k-points between the lines that a note describes, so a value can occasionally be off by several times what they show, above all where many bands cross near an edge, as in a supercell."}, "notes": ["Each mass is that of one parabolic band with as many electrons and the same conductivity or Seebeck coefficient.", "The values without an axis are for grains of all orientations side by side.", "While one sign of carrier conducts, the coefficient depends on how the relaxation time changes with energy, and not on its length. The second set of values has scattering in proportion to the density of states, which in doped crystals missed measurements by more, nearly always falling short, and sometimes had the wrong sign.", "Doping only moves the Fermi level in the static crystal's bands, which is crude at 10²¹ per cm³. Phonon drag and polarons are left out, and whether the crystal can be so doped or so heated isn't calculated.", "The remaining notes are on the crystal's structure and ground state.", "The measured crystal that matches it was made under high pressure, and may be only metastable at normal pressure.", "A real form can lie above another if it is made at high pressure or temperature. DFT can also misrank two forms, as r²SCAN puts rutile above anatase, and hcp Co above bcc.", "The gap in r²SCAN is typically 20 to 30% too narrow, by our tests."], "values": {"net_doping_per_cm3": [1e+18, 1e+19, 1e+20, 1e+21], "seebeck_coefficient_microvolt_per_K": {"300 K": [-447, -254, -96, -39], "600 K": [-547, -351, -172, -74], "900 K": [-615, -418, -232, -101]}, "seebeck_coefficient_with_scattering_by_density_of_states_microvolt_per_K": {"300 K": [-396, -204, -56, 13], "600 K": [-483, -287, -108, -17], "900 K": [-538, -341, -155, -53]}, "seebeck_coefficient_by_axis_microvolt_per_K": {"a": {"300 K": [-441, -248, -87, 6], "600 K": [-528, -332, -148, -2], "900 K": [-576, -378, -187, -16]}, "c": {"300 K": [-452, -259, -103, -53], "600 K": [-561, -365, -188, -93], "900 K": [-639, -442, -257, -122]}}, "conductivity_over_relaxation_time_1e18_per_ohm_m_s": {"300 K": [0.041, 0.41, 3.8, 26], "600 K": [0.038, 0.38, 3.6, 26], "900 K": [0.034, 0.34, 3.2, 25]}, "conductivity_over_relaxation_time_by_axis_1e18_per_ohm_m_s": {"a": {"300 K": [0.03, 0.29, 2.5, 9.0], "600 K": [0.025, 0.25, 2.2, 8.1], "900 K": [0.02, 0.19, 1.7, 7.1]}, "c": {"300 K": [0.065, 0.65, 6.4, 61], "600 K": [0.064, 0.64, 6.3, 60], "900 K": [0.063, 0.63, 6.2, 60]}}, "fermi_level_above_the_conduction_band_bottom_eV": {"300 K": [-0.07, 0.0, 0.1, 0.36], "600 K": [-0.2, -0.08, 0.07, 0.34], "900 K": [-0.35, -0.17, 0.03, 0.32]}, "conductivity_mass_in_electron_masses": {"300 K": [0.68, 0.69, 0.74, 1.1], "600 K": [0.74, 0.75, 0.79, 1.1], "900 K": [0.83, 0.83, 0.87, 1.1]}, "seebeck_mass_in_electron_masses": {"300 K": [0.7, 0.7, 0.74, 1.3], "600 K": [0.76, 0.76, 0.8, 1.3], "900 K": [0.86, 0.86, 0.9, 1.2]}, "highest_power_factor_over_relaxation_time_1e10_W_per_m_K2_s": {"300 K": 4.1, "600 K": 14, "900 K": 25}, "doping_at_that_power_factor_per_cm3": {"300 K": 1e+21, "600 K": 1e+21, "900 K": 9e+20}, "seebeck_coefficient_at_that_power_factor_microvolt_per_K": {"300 K": -39, "600 K": -74, "900 K": -106}, "with_a_coefficient_of_at_least_100_microvolt_per_K": {"highest_power_factor_over_relaxation_time_1e10_W_per_m_K2_s": {"300 K": 3.7, "600 K": 12}, "doping_at_that_power_factor_per_cm3": {"300 K": 6e+19, "600 K": 4e+20}, "seebeck_coefficient_at_that_power_factor_microvolt_per_K": {"300 K": -128, "600 K": -101}}, "gap_of_these_bands_eV": 5.32}, "structure": {"cell": {"a": 11.266, "c": 4.487}, "sites": [["Ba", "3e", 0.3343, 0, 0], ["Si", "1a", 0, 0, 0], ["Si", "2d", "1/3", "2/3", 0.9032], ["Si", "3f", 0.8188, 0, 0.5], ["Si", "6g", 0.1477, 0.6649, 0.4125], ["O", "3f", 0.5289, 0, 0.5], ["O", "6g", 0.0713, 0.1491, 0.7657], ["O", "6g", 0.1114, 0.7863, 0.33], ["O", "6g", 0.186, 0.6018, 0.1308], ["O", "6g", 0.2586, 0.7406, 0.6759]], "relaxed_in": "r²SCAN", "starting_structure": "a measured one from the Crystallography Open Database"}, "ground_state": {"method": "r²SCAN", "program": "dft", "energy_above_hull_meV_per_atom": 30, "magnetic_order": "none"}, "notes_on_the_results": {"notes": ["The bands have a gap of 5.32 eV, against a gap of 5.32 eV without spin–orbit coupling.", "Within 0.3 eV of their bottom, the conduction bands have minima at Γ (one valley) and at M (3 valleys, with one spin, 0.29 eV higher). Valleys with a barrier of under 15 meV between them count as one. Where the coupling parts the spins, a valley that is named for a point may lie beside it. Where two bands cross, the interpolation can make the crossing look like a valley.", "The sums count the calculated bands' states within 1.2 eV of the band edges, with BoltzTraP2's limit on the Fermi function's argument (fd._FD_XMAX) set to 60. For the second set, our script finds the mean squared velocity at each energy in bins of 0.005 meV, on up to eight randomly shifted k-meshes.", "BoltzTraP2 interpolated the bands from 562 k-points that symmetry leaves distinct, and misses further points near the edges by about 2 meV. The crystal's lattice planes lie up to 9.8 Å apart, so each k-point near a band edge was put on a line of 16 across the zone, at right angles to those planes. As a check, the sums were repeated with lines of half as many, with other random shifts. That changes the given tables of Seebeck coefficients and conductivities by 5% or less, with a coefficient's size taken as at least 86 μV/K and at most 500.", "The highest power factor is sought among the dopings of 10¹⁷ to 10²¹ per cm³ that give the coefficient the carriers' own sign, and leave the Fermi level within 0.5 eV of the gap. At 300 and 600 K it is still rising at one of those limits. At 300 and 600 K its coefficient is under 100 μV/K in size, so the carriers' own conduction of heat would leave a poor thermoelectric.", "The remaining notes are on the crystal's structure and ground state.", "The crystal's relaxation began in space group P3 with 42 atoms in the primitive cell, and ended within 0.03 Å of the higher symmetry of space group P321.", "Another structure of this formula, one from the Materials Project in space group P-6c2, lies 21 meV per atom below the crystal."]}, "run_times": {"this_property": ["r²SCAN+SOC single point with band energies, 6 runs (42 atoms, 20 k-points): from 36 s (bands at 12 k-points) to 20 min (bands at 169 k-points) on 16 vCPUs, summing to 47 min.", "BoltzTraP2, band interpolation and Boltzmann transport, 2 runs (42 atoms, 44 bands): 49 s (562 irreducible k-points) and 50 s (242 irreducible k-points) on 4 vCPUs (AMD EPYC).", "BoltzTraP2, band interpolation and search for valleys (42 atoms, 44 bands, 62 irreducible k-points): 1 s on 4 vCPUs (AMD EPYC).", "Together these used 13 vCPU-hours."]}}